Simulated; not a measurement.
{"formula": "BaGeO3", "space_group": "P-62m", "property": "elastic stiffness", "method": {"name": "r²SCAN, from the stresses under strains of about 1% with the atoms relaxed, at 0 K", "program": "dft", "known_error": "In our tests of r²SCAN on semiconductors and insulators without moments, the bulk modulus was typically 6% from the measured one (167 crystals), and the shear modulus 4%, mostly too high (57)."}, "notes": ["The constants are the independent ones, in Voigt's notation, with x along a and y in the plane of a and b.", "The first three moduli are a polycrystal's, as Hill's means of Reuss's and Voigt's bounds, and they give the sound speeds and the Debye temperature. The hydrostatic bulk modulus is a single crystal's, in the limit of zero pressure. The minimum conductivity is Cahill's estimate of what vibrations alone would carry in the same solid fully disordered, at high temperature, and isn't the crystal's.", "An elastically stable crystal can still have unstable vibrations.", "The remaining notes are on the crystal's structure and ground state.", "The gap in r²SCAN is typically 20 to 30% too narrow, by our tests."], "caution": "The crystal's structure or ground state is in some doubt; see the notes after the results.", "structure": {"cell": {"a": 7.327, "c": 5.81}, "sites": [["Ba", "3f", 0.3365, 0, 0], ["Ge", "3g", 0.7412, 0, 0.5], ["O", "3g", 0.229, 0, 0.5], ["O", "6i", 0.6428, 0, 0.2316]], "relaxed_in": "r²SCAN", "starting_structure": "a calculated one from the Alexandria database"}, "values": {"bulk_modulus_GPa": 57.3, "shear_modulus_GPa": 26.4, "young_modulus_GPa": 68.7, "poisson_ratio": 0.3, "elastically_stable": true, "elastic_constants_GPa": {"C11": 72.1, "C12": 32.2, "C13": 41.7, "C33": 193, "C44": 24.3}, "density_g_per_cm3": 4.76, "hydrostatic_bulk_modulus_GPa": 51.4, "bulk_modulus_bounds_GPa": [51.4, 63.1], "shear_modulus_bounds_GPa": [24.4, 28.5], "universal_anisotropy_index": 1.1, "bulk_over_shear_modulus": 2.17, "young_moduli_along_x_y_z_GPa": [54.6, 54.6, 160], "linear_compressibilities_along_x_y_z_per_TPa": [9.09, 9.09, 1.26], "longitudinal_sound_speed_km_per_s": 4.41, "transverse_sound_speed_km_per_s": 2.36, "mean_sound_speed_km_per_s": 2.63, "debye_temperature_K": 299, "minimum_lattice_thermal_conductivity_W_per_m_K": 0.74}, "measured": ["Measured on BaGeO3 (hexagonal): density 4.73 g/cm³."], "ground_state": {"method": "r²SCAN", "program": "dft", "energy_above_hull_meV_per_atom": 77, "magnetic_order": "none"}, "notes_on_the_results": {"notes": ["The remaining notes are on the crystal's structure and ground state.", "The crystal lies 77 meV per atom above another structure of this formula, one from OQMD in space group C2/c.", "Another structure of this formula, one from the Materials Project in space group P2_12_12_1, lies 62 meV per atom below the crystal."]}, "run_times": {"this_property": ["r²SCAN relaxation in a fixed cell for the elastic constants, 3 runs (15 atoms, 80 k-points): from 30 s (1 step) to 51 s (4 steps) on 4 vCPUs (Intel Xeon), summing to 2.2 min.", "r²SCAN relaxation in a fixed cell for the elastic constants, 2 runs (15 atoms, 80 k-points, 6 steps): 13 to 33 s each on 16 vCPUs.", "Together these used 21 vCPU-minutes."]}}